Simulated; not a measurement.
{"formula": "Ni2Mn3V(PO4)6", "space_group": "P1", "property": "orbital make-up of the electronic states", "method": {"name": "r²SCAN+U (U = 2.4 eV on Ni, 1.7 eV on Mn and 1 eV on V), with Löwdin's projections of the states", "program": "our DFT code", "known_error": "In our tests on eleven compounds of Cr to Ni, VASP's U, which acts on other orbitals than our DFT code's, gave the d states 1 to 9 points more of the valence edge, in one made the lowest empty state another band's, and moved the d states' centre up by up to 0.4 eV and the anion's p down by up to 0.6 in the five where those were compared, while another choice of orbitals often changes a share by 10 to 60% of itself."}, "notes": ["Our DFT code projects the states on free atoms' orbitals, made orthogonal by Löwdin's method, and our own script averages over energy, so counts and shares are approximate.", "A shell's centre is the mean energy of the middle 80% of its filled states, over all its element's atoms, and its marks are the means around their 10% and 90% points. Its count includes its share of the bonds, so a formally empty shell has one too.", "What a shell has below the lowest energy that is counted, as in the 2s bands of N, O and F, is left out, so its count can be short.", "Energies are from the valence-band top, and states are counted down to −12 eV. A shell may have gaps between its marks, so its centre is a mean and needn't be a level. Weight in a distant band can pull a mark far out, and the centre too.", "The U lowers the filled states of the shell that it acts on and raises the empty ones, so these figures depend on its size.", "The shares of the highest filled and the lowest empty state are means over any states that are degenerate with them. Those within 0.3 eV can differ, since a flatter band nearby can outweigh that state.", "The rest of the states lies in shells that aren't named, such as most elements' outer s, or in no orbital, as between the atoms. Most metals' empty p shells aren't projected on, so their neighbours' counts and shares take in part of that weight.", "The remaining notes are on the crystal's structure and ground state.", "In our tests on oxides, the gap in r²SCAN with a U missed measured ones by 0.5 eV on average, and was about as often too wide as too narrow.", "r²SCAN+U can choose the wrong magnetic order, or give one to a crystal that really has none.", "With a U, an order of the d orbitals can distort a crystal far more than it really does."], "caution": "The crystal's structure or ground state is in some doubt; see the notes after the results.", "structure": {"cell": {"a": 8.205, "b": 8.419, "c": 8.422, "alpha": 119.93, "beta": 90.02, "gamma": 118.47}, "sites": [["Ni", "1a", 0, 0, 0], ["Ni", "1a", 0.4991, 0.9918, 0.4964], ["Mn", "1a", 0.135, 0.7087, 0.8563], ["Mn", "1a", 0.3608, 0.2832, 0.6421], ["Mn", "1a", 0.8561, 0.2787, 0.1405], ["V", "1a", 0.6435, 0.7117, 0.3595], ["P", "1a", 0.0443, 0.7781, 0.5355], ["P", "1a", 0.2474, 0.4965, 0.0409], ["P", "1a", 0.4567, 0.213, 0.2543], ["P", "1a", 0.545, 0.7972, 0.7549], ["P", "1a", 0.7475, 0.4922, 0.9559], ["P", "1a", 0.9523, 0.1991, 0.4526], ["O", "1a", 0.0461, 0.8137, 0.7354], ["O", "1a", 0.0846, 0.316, 0.0614], ["O", "1a", 0.1173, 0.1734, 0.4865], ["O", "1a", 0.188, 0.6251, 0.0089], ["O", "1a", 0.2435, 0.9419, 0.5466], ["O", "1a", 0.2586, 0.0552, 0.1005], ["O", "1a", 0.3066, 0.3687, 0.8794], ["O", "1a", 0.3805, 0.8215, 0.8152], ["O", "1a", 0.4085, 0.6707, 0.2406], ["O", "1a", 0.449, 0.1738, 0.4165], ["O", "1a", 0.5115, 0.4463, 0.3337], ["O", "1a", 0.525, 0.5895, 0.7019], ["O", "1a", 0.5634, 0.8326, 0.5887], ["O", "1a", 0.5871, 0.3087, 0.7581], ["O", "1a", 0.6139, 0.1784, 0.1773], ["O", "1a", 0.6726, 0.6019, 0.114], ["O", "1a", 0.7484, 0.984, 0.9171], ["O", "1a", 0.7515, 0.0096, 0.4251], ["O", "1a", 0.8197, 0.3764, 0.9976], ["O", "1a", 0.8883, 0.8169, 0.4948], ["O", "1a", 0.9087, 0.6815, 0.948], ["O", "1a", 0.9375, 0.1644, 0.2501], ["O", "1a", 0.9752, 0.4076, 0.6066], ["O", "1a", 0.9901, 0.5484, 0.3769]], "relaxed_in": "r²SCAN+U (U = 2.4 eV on Ni, 1.7 eV on Mn and 1 eV on V)", "starting_structure": "a calculated one from the Materials Project"}, "values": {"filled_shells": {"Ni 3d": {"electrons_per_atom": 8.2, "centre_eV": -3.6, "lower_mark_eV": -6.1, "upper_mark_eV": -2.2}, "Mn 3d": {"electrons_per_atom": 4.8, "centre_eV": -4.19, "lower_mark_eV": -7.2, "upper_mark_eV": -1.1}, "V 3d": {"electrons_per_atom": 2.9, "centre_eV": -3.65, "lower_mark_eV": -7.8, "upper_mark_eV": -0.1}, "P 3p": {"electrons_per_atom": 1.0, "centre_eV": -6.04, "lower_mark_eV": -7.6, "upper_mark_eV": -3.0}, "O 2p": {"electrons_per_atom": 5.0, "centre_eV": -3.86, "lower_mark_eV": -7.7, "upper_mark_eV": -1.3}}, "shares_within_0.3_eV_of_the_valence_band_top_percent": {"O 2p": 40, "Mn 3d": 30, "V 3d": 23, "P 3p": 1, "Ni 3d": 1, "the rest": 6}, "shares_within_0.3_eV_of_the_conduction_band_bottom_percent": {"Mn 3d": 57, "O 2p": 30, "P 3p": 2, "the rest": 11}, "shares_of_the_highest_filled_state_percent": {"O 2p": 40, "Mn 3d": 27, "V 3d": 25, "P 3p": 1, "the rest": 5}, "shares_of_the_lowest_empty_state_percent": {"Mn 3d": 61, "O 2p": 23, "P 3p": 3, "Ni 3d": 1, "the rest": 12}, "other_spins_edge_below_the_valence_band_top_eV": 0.03, "other_spins_edge_above_the_conduction_band_bottom_eV": 0.47, "top_and_bottom_have_opposite_spins": true}, "ground_state": {"method": "r²SCAN+U", "program": "our DFT code", "energy_above_hull_meV_per_atom": 54, "magnetic_order": "ferrimagnetic"}, "notes_on_the_results": {"notes": ["The remaining notes are on the crystal's structure and ground state.", "The crystal's relaxation began in space group R3 with 36 atoms in the primitive cell, and didn't keep that symmetry.", "In rougher runs, whose k-points may differ, another magnetic order lies only 3.7 meV per Ni or Mn or V atom above the one that is given, and has a gap in r²SCAN+U that is about 0.3 eV wider.", "The electrons with a U may settle in several states, and this is the lowest that a search found in this cell."]}, "run_times": {"this_property": ["Our DFT code, r²SCAN+U single point with density of states (36 atoms, 5×5×5 k-mesh, 576-point k-mesh for the density of states, spin-polarised): 12 min on 16 vCPUs (AMD EPYC)."]}}